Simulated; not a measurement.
{"formula": "LiCl", "space_group": "Fm-3m", "property": "relaxed structure and ground state", "method": {"name": "r²SCAN", "program": "ABINIT 10.8.3", "in_general": "The crystal is relaxed with density functional theory in ABINIT, a plane-wave PAW code, using r²SCAN, a meta-GGA functional, with spin. DFT starts from a learned potential's guess (PET-MAD or PET-OMat) where that lies near the starting structure, and from the starting structure too where the guess goes far. A few collinear magnetic orders are tried wherever a moment survives, and the relaxation keeps the starting symmetry unless such an order lowers it. All this is at 0 K, for perfectly ordered crystals, without zero-point energy, spin–orbit coupling, a Hubbard U or long-range dispersion forces. ABINIT's PAW files are the JTH set, which was made with PBE."}, "structure": {"cell": {"a": 5.117}, "sites": [["Li", "4a", 0, 0, 0], ["Cl", "4b", 0.5, 0.5, 0.5]], "relaxed_in": "r²SCAN", "starting_structure": "a measured one from the Crystallography Open Database", "before_relaxation": {"space_group": "Fm-3m", "cell": {"a": 5.143}, "sites": [["Li", "4a", 0, 0, 0], ["Cl", "4b", 0.5, 0.5, 0.5]]}}, "values": {"volume_Å3_per_atom": 16.75, "density_g_per_cm3": 2.1, "formation_energy_eV_per_atom": -2.071, "band_gap_eV": 7.26, "least_direct_gap_eV": 7.26, "magnetic_order": "none"}, "measured": ["Measured at an unlisted temperature: a = 5.143 Å (Physikalische Zeitschrift 24, 209, 1923; COD 1010326). Cells that old were often given in kX units, and so may be 0.2% too short. The relaxed volume is 1.5% smaller."], "notes_on_the_results": {"notes": ["Relaxed LiCl: space group Fm-3m, 2 atoms in the primitive cell, 16.75 Å³ per atom, 2.10 g/cm³", "Neighbours: Li has 6 Cl at 2.56 Å [LiCl₆ octahedron]. Cl has 6 Li at 2.56 Å. The shortest Li–Li distance is 3.62 Å.", "Formation energy: −2.071 eV per atom, from bcc Li (space group Im-3m) and Cl₂ molecules.", "Magnetism: no moments survive from a start with parallel spins.", "Band gap (r²SCAN): 7.26 eV, direct, at Γ."]}, "run_times": {"this_calculation": ["ABINIT, r²SCAN single point, 2 runs (2 atoms): 21 s (8×8×8 k-mesh) and 39 s (5×5×5 k-mesh, spin-polarised, light settings) on 16 vCPUs.", "The learned potential PET-OMat, finite-difference Hessian to precondition DFT's relaxation (2 atoms): 8 s on 4 vCPUs (AMD EPYC).", "ABINIT, r²SCAN relaxation (2 atoms, 5×5×5 k-mesh, 3 steps): 46 s on 16 vCPUs (AMD EPYC).", "ABINIT, r²SCAN single point with band energies (2 atoms, 7×7×7 k-mesh, bands at 81 k-points): 32 s on 16 vCPUs (Intel Xeon).", "Together these used 37 vCPU-minutes."]}}